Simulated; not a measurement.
{"formula": "Sr2RhPdGa4", "space_group": "Amm2", "property": "electric field gradients and quadrupole couplings", "method": {"name": "r²SCAN", "program": "our DFT code", "known_error": "In our tests on 74 crystals, 83 quadrupole couplings of various elements lay typically 10% from the measured ones, and within 25% four times in five, though small ones can be far off."}, "notes": ["The gradients are for atoms at rest. Vzz is the tensor's principal value of largest size. A coupling is the size of eQVzz/h, for the isotope's tabulated quadrupole moment Q (Stone, IAEA, INDC(NDS)-0833, 2021). A site's number counts its element's sites in the structure's order.", "The gradient at Pd is what is left of large parts that cancel. In our repeats of gradients over 0.3 × 10²¹ V/m² that passed our other checks, our DFT code's and VASP's sizes differed by over a quarter at 3 of 36 sites of Pd and 12 of 55 of Pt."], "caution": "Some of these results are doubtful; see the notes after them.", "structure": {"cell": {"a": 7.337, "b": 4.198, "c": 11.173}, "sites": [["Sr", "2a", 0, 0, 0], ["Sr", "2b", 0.5, 0, 0.1048], ["Rh", "2a", 0, 0, 0.2693], ["Pd", "2b", 0.5, 0, 0.8327], ["Ga", "4c", 0.1872, 0, 0.7256], ["Ga", "4c", 0.3039, 0, 0.3793]], "relaxed_in": "r²SCAN", "starting_structure": "a calculated one from the Open Quantum Materials Database"}, "values": {"sites": {"Sr1": {"Vzz_1e21_V_per_m2": -7.02, "asymmetry": 0.85, "isotope": "87Sr", "quadrupole_coupling_size_MHz": 51.7, "highest_NQR_line_MHz": 8.1}, "Sr2": {"Vzz_1e21_V_per_m2": -5.39, "asymmetry": 0.95, "isotope": "87Sr", "quadrupole_coupling_size_MHz": 39.8, "highest_NQR_line_MHz": 6.11}, "Rh": {"Vzz_1e21_V_per_m2": 7.11, "asymmetry": 0.16}, "Pd": {"Vzz_1e21_V_per_m2": 7.94, "asymmetry": 0.26, "isotope": "105Pd", "quadrupole_coupling_size_MHz": 127, "highest_NQR_line_MHz": 37.5}, "Ga1": {"Vzz_1e21_V_per_m2": 8.33, "asymmetry": 0.39, "Vzz_axis": "along c", "isotope": "69Ga", "quadrupole_coupling_size_MHz": 34.4, "highest_NQR_line_MHz": 17.6}, "Ga2": {"Vzz_1e21_V_per_m2": 6.89, "asymmetry": 0.36, "Vzz_axis": "at 72° to its shortest bond (to Rh)", "isotope": "69Ga", "quadrupole_coupling_size_MHz": 28.5, "highest_NQR_line_MHz": 14.5}}}, "ground_state": {"method": "r²SCAN", "program": "our DFT code", "energy_above_hull_meV_per_atom": 50, "magnetic_order": "none"}, "notes_on_the_results": {"notes": ["By Löwdin's projections, Ga1's p orbital along the axis of Vzz holds 0.66 electrons, and the two across it 0.74 each on average; Ga2's p orbital along the axis of Vzz holds 0.68 electrons, and the two across it 0.74 each on average. These counts move charge from anions to cations, so they compare only between sites with like neighbours, and to about 0.03 electron. In our tests an imbalance of under 0.2 electron followed the gradient poorly.", "At Sr1, Sr2, Rh and Pd, a coarser mesh of k-points may change the gradient by up to a quarter, or by 0.04 × 10²¹ V/m² where it is small.", "Where the asymmetry is near 1, Vzz's sign and axis say little."]}, "run_times": {"this_property": ["Our DFT code, r²SCAN single point with electric field gradients, 2 runs (8 atoms): 20 s (1,080 k-points) and 31 s (2,400 k-points) on 16 vCPUs (AMD EPYC).", "Our DFT code, r²SCAN single point (8 atoms, 540 k-points): 54 s on 4 vCPUs (AMD EPYC).", "Together these used 17 vCPU-minutes."]}}